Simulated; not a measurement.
{"fragment": "SiCl2CH3", "formula": "SiCH3Cl2", "face": "CoSi₂(110)", "about": "Part of a network of reactions for the thermal atomic layer deposition of CoSi2 on itself. The slab was cut from the crystal at rev-vdW-DF2's lattice (a = 5.349 Å), and is 7.6 Å thick, with its lowest 60% of atoms held and Co and Si outermost. In rev-vdW-DF2 its surface energy is 16% above that of the lowest face that was tried, (111), at chemical potentials midway between those of the film's equilibria with its two neighbouring solids. In rev-vdW-DF2's tests of this slab with Cl, CO and an adatom, a finer k-mesh than the energies' moved an energy of adsorption by up to 0.03 eV (1.8%), a wider cell (where the site was the same) by 0.02 eV (1.3%), and more held layers by 0.03 eV (1.8%), where the percentages are of those energies' mean size.", "method": "Plane-wave PAW DFT. rev-vdW-DF2 made the structures and vibrations, from starts that learned potentials proposed, and r²SCAN+rVV10, optB88-vdW and RPBE are single points on those structures. optB88-vdW is close kin to rev-vdW-DF2, so their agreement shows little, and RPBE has no dispersion, so it binds large fragments too weakly. A star marks what is adsorbed. Each fragment is alone in its cell on a clean face, where a film that grows is crowded and rough. Energies are electronic, with no zero-point energy unless they say so. The slab is Co30Si60, with its lowest 54 atoms held, in a cell of 1.21 nm² by 25 Å, with a dipole correction. Its k-mesh is 2×2 shifted for structures and 3×3 shifted for energies, which are extrapolated from a Gaussian smearing of 0.2 eV. Each energy had a search for lower electronic states. rev-vdW-DF2's also tested for a magnet, and the other methods have spin only where it found one. Free molecules and solids were relaxed in rev-vdW-DF2 too, in cells and meshes of their own, and each method has one cutoff for them and the slab. Atoms count as bonded within 1.22 times the sum of their covalent radii plus 0.1 Å, and hollows of different stacking aren't told apart. Wavenumbers are with the slab held still, so by the reduced mass the stretch of a bond to one of its atoms is too low, by up to about half where that atom is much the lighter.", "search": "The learned potential PET-MAD relaxed 112 starts, which were made by docking it at random sites. It then tried 64 changes to the lowest. Another learned potential relaxed 144 more starts. DFT relaxed 5 of the proposed structures.", "known_errors": ["Against 9 binding energies of H, O and small molecules on Ru, Rh and Ir, derived from measurements, the mean absolute error was 0.33 eV (29% of the mean size) in rev-vdW-DF2, 0.49 (43%) in r²SCAN+rVV10, 0.33 (29%) in optB88-vdW and 0.29 (25%) in RPBE. In rev-vdW-DF2, all of them were too strong. RPBE's error is mostly that of NH₃ and two alkanes, which it binds too weakly or not at all. In rev-vdW-DF2, 7 differences between them of over 0.2 eV (0.61 on average) were 25% off, and 100% had the right sign. So rev-vdW-DF2 missed our pass mark (0.2 eV and 25%, with differences under 50% off and 85% right in sign). Trends between faces are barely tested. No measured case had a halogen, a precursor or a large ligand, or was on Mo or a compound.", "A random 75 early fragments were searched again, about three times as hard and from another seed. In rev-vdW-DF2 that found a state over 0.1 eV lower (3% of a mean formation energy) in 6 of them, by at most 0.8 eV. The larger ones among them had had about 50 to 65 starts on PET-MAD, where later ones have 112."], "first_starts_that_became_something_else_on_PET-MAD": {"SiClCH3* + Cl*": 5, "CH3* + SiCl2*": 1}, "formation_energy_eV": {"reaction": "CH4(g) + SiH4(g) + 2 HCl(g) → SiCl2CH3* + 3.5 H2(g)", "rev-vdW-DF2": -2.53, "r²SCAN+rVV10": -2.71, "optB88-vdW": -2.57, "RPBE": -1.33, "range": "1.38 eV, 60% of their mean size (0.18 eV without RPBE)", "signs": "agree"}, "in_rev-vdW-DF2": {"bonded": "Si to 1 Co", "bonds_to_the_slab_Å": {"Si5–Co(s)": [2.23]}, "own_bonds_Å": {"C1–H2": 1.1, "C1–H3": 1.1, "C1–H4": 1.1, "C1–Si5": 1.87, "Si5–Cl6": 2.17, "Si5–Cl7": 2.16}, "bader_charge_e": -0.11, "bader_charges_e": {"C1": -0.71, "H2": 0.03, "H3": 0.03, "H4": 0.03, "Si5": 1.95, "Cl6": -0.72, "Cl7": -0.72}, "work_function_eV": {"clean": 5.09, "with_it": 5.0}, "d_band_centre_of_the_bonded_atoms_when_clean_eV": -1.17, "largest_move_of_a_slab_atom_Å": 0.18, "wavenumbers_cm-1": "27 34 41 101 102 147 175 176 200 283 404 406 685 768 768 1222 1390 1394 2939 3023 3031", "poses_and_their_eV_above_it_on_the_structures_mesh": [["Si to 1 Co", 0.0], ["Si to 1 Co and 1 Si; Cl to 1 Co", 0.05]], "structure_Å": "C1 0.00 0.00 3.53; H2 -0.29 -1.06 3.44; H3 0.47 0.17 4.51; H4 -0.91 0.61 3.44; Si5 1.18 0.44 2.14; Cl6 1.83 2.44 2.66; Cl7 2.97 -0.66 2.66; Co(s) 0.51 0.20 0.02"}, "run_times": ["a search for a fragment's poses with the learned potential PET-MAD (97 atoms): 578 s on 16 vCPUs (AMD EPYC).", "relaxations with a learned potential, and not DFT (97 atoms): 23 s on one shared H100.", "rev-vdW-DF2 relaxation of a slab, 6 runs (90 to 97 atoms): 25 to 508 s each on 16 vCPUs (AMD EPYC, Intel Xeon).", "rev-vdW-DF2 single point on a slab, with a search for lower electronic states, 4 runs (90 to 97 atoms): 59 to 470 s each on 16 vCPUs (AMD EPYC, Intel Xeon).", "r²SCAN+rVV10 single point on a slab, with a search for lower electronic states, 2 runs (90 to 97 atoms): 132 to 184 s each on 16 vCPUs (AMD EPYC).", "optB88-vdW single point on a slab, with a search for lower electronic states, 2 runs (90 to 97 atoms): 45 to 154 s each on 16 vCPUs (AMD EPYC, Intel Xeon).", "RPBE single point on a slab, with a search for lower electronic states, 2 runs (90 to 97 atoms): 38 to 83 s each on 16 vCPUs (AMD EPYC, Intel Xeon).", "rev-vdW-DF2 force constants of an adsorbate by finite differences in the DFT code, 2 runs (97 atoms): 340 to 487 s each on 16 vCPUs (AMD EPYC, Intel Xeon)."]}